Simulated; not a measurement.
{"formula": "V3WS6", "space_group": "P6_322", "property": "relaxed structure and formation energy", "method": {"name": "r²SCAN", "program": "dft", "known_error": "On compounds other than oxides and halides in our tests, it missed measured formation enthalpies by 0.06 eV per atom and volumes by 1.6% on average. Its competing phases and elements may have used any of our builds. Put on one zero, their energies agreed within 0.13 meV per atom in nine of ten, but about one magnetic run in fifty ended in another state."}, "notes": ["A learned potential took the relaxation's first steps, and DFT finished it. No distortion of lower symmetry was looked for, except any that an order of spins or orbitals brings, so the crystal may be unstable against one.", "The values with spin–orbit coupling rest on a further run, with no atom moved and the spins started along c. All the others leave it out.", "The hull is built from a list of measured and predicted phases of these elements, in the same method. Most of those were relaxed by a learned potential and then loosely by DFT, which in a few left the potential's cell as it was.", "In our tests the cohesive energies of 22 transition metals missed by 0.4 eV per atom on average, and a compound carries its elements' errors in proportion.", "A label such as V1 counts that element's sites, in the structure's order.", "Through its 6 S, W shares faces with 2 V, and corners with 12 V. Through its 6 S, V1 shares edges with 6 V, and corners with 6 W. Through its 6 S, V2 shares a face with 1 W, edges with 6 V, and corners with 3 W.", "The formation energy is relative to bcc V, bcc W and orthorhombic S₈.", "Our list of phases has no other structure of this formula, so none was compared.", "Its gap is called direct or indirect in the zone of the magnetic cell, which is twice as large as the crystal's primitive cell and folds its bands.", "Its band edges weren't searched for again with spin–orbit coupling, so its gap with that may be too wide. Its two gaps alone don't show whether spin–orbit coupling has inverted the bands.", "r²SCAN can choose the wrong magnetic order, or give one to a crystal that really has none."], "caution": "Some of these results are doubtful; see the notes after them.", "structure": {"cell": {"a": 5.583, "c": 11.985}, "sites": [["W", "2c", "1/3", "2/3", 0.25], ["V", "2a", 0, 0, 0], ["V", "4f", "1/3", "2/3", 0.5026], ["S", "12i", 0.0026, 0.3353, 0.1224]], "relaxed_in": "r²SCAN", "before_relaxation": {"source": "a guess, made by putting other elements into a known structure and scaling its cell", "space_group": "P6_322", "cell": {"a": 5.571, "c": 11.875}, "sites": [["W", "2c", "1/3", "2/3", 0.25], ["V", "2a", 0, 0, 0], ["V", "4f", "1/3", "2/3", 0.5031], ["S", "12i", 0.0015, 0.3333, 0.1282]]}}, "values": {"formation_energy_eV_per_atom": -0.95, "energy_above_hull_meV_per_atom": 234, "cohesive_energy_eV_per_atom": 4.92, "band_gap_eV": 0.08, "gap_is_direct": false, "least_direct_gap_eV": 0.09, "density_g_per_cm3": 5.43, "volume_Å3_per_atom": 16.17, "magnetic_order": "antiferromagnetic", "kind_of_order_is_decided_in_this_method": true, "net_moment_μB_per_formula_unit": 0.0, "formation_energy_with_spin_orbit_eV_per_atom": -0.946, "band_gap_with_spin_orbit_eV": 0.09, "dimensions_of_bonding": 3, "is_polar": false, "nearest_neighbours_Å": {"V–S": 2.36, "W–S": 2.4}, "neighbours": {"W": "6 S at 2.40 Å and 2 V at 3.03 Å [WS₆ octahedron, angles 84 to 96°]", "V1": "6 S at 2.37 Å and 6 V at 3.22 Å [VS₆ trigonal prism]", "V2": "6 S (3 at 2.36 and 3 at 2.38 Å), 1 W at 3.03 Å and 6 V at 3.22 Å [VS₆ trigonal prism]", "S": "3 V (1 at 2.36, 1 at 2.37 and 1 at 2.38 Å) and 1 W at 2.40 Å"}, "lowest_mixture_of_other_formulas": [{"formula": "V3S4", "space_group": "C2/m", "share_of_atoms": 0.7, "formation_energy_eV_per_atom": -1.304, "structure_is_from": "the Materials Project"}, {"formula": "WS2", "space_group": "P6_3/mmc", "share_of_atoms": 0.3, "formation_energy_eV_per_atom": -0.907, "structure_is_from": "the Materials Project"}], "energy_above_that_mixture_meV_per_atom": 234}, "notes_on_the_results": {"notes": ["In its magnetic order, a distortion strains the crystal by up to 0.2% and shifts atoms by up to 0.01 Å, which is averaged out in the structure that is given.", "Calculated moments can open a gap as narrow as this crystal's in one that is really a metal, as r²SCAN's do in TaSe₂, though a real gap may also be wider."]}, "run_times": {"relaxation_and_ground_state": ["The learned potential PET-OMat, first guess at the structure, which DFT may not use (20 atoms): 10 s on 4 vCPUs (AMD EPYC).", "r²SCAN single point, 2 runs (20 atoms): 17 s (196 k-points, light settings) and 21 s (32 k-points, spin-polarised) on 4 vCPUs (AMD EPYC).", "r²SCAN single point, 48 runs (spin-polarised): from 10 s (20 atoms, 196 k-points, light settings) to 91 s (40 atoms, 250 k-points) on 16 vCPUs, summing to 26 min.", "r²SCAN relaxation, 2 runs (spin-polarised): 42 s (20 atoms, 196 k-points, 8 steps) and 49 s (40 atoms, 60 k-points, 5 steps) on 16 vCPUs (AMD EPYC).", "r²SCAN single point, 3 runs (20 atoms, 196 k-points, spin-polarised, light settings): 2.1 to 5.5 min each on 16 vCPUs, summing to 12 min.", "r²SCAN single point with band energies, 3 runs (40 atoms, spin-polarised): from 37 s (54 k-points, bands at 13 k-points) to 3.5 min (250 k-points, bands at 88 k-points) on 16 vCPUs (AMD EPYC), summing to 5.9 min.", "r²SCAN+SOC single point with band energies (40 atoms, 54 k-points, bands at 13 k-points): 2.3 min on 16 vCPUs (AMD EPYC).", "Together these used 13 vCPU-hours."]}}